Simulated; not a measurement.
{"formula": "Gd2MoO6", "space_group": "I4_1/acd", "property": "electric field gradients and quadrupole couplings", "method": {"name": "r²SCAN", "program": "dft", "known_error": "In our tests on 74 crystals, none a known magnet or with a U, 83 quadrupole couplings lay typically 10% from the measured ones, but small ones can be far off, and in four salts with nearly degenerate d orbitals Fe's Mössbauer splittings were mostly 1.6 to 3 times too large."}, "notes": ["The gradients are for atoms at rest. Vzz is the tensor's principal value of largest size. A coupling is the size of eQVzz/h, for the isotope's tabulated quadrupole moment Q (Stone, IAEA, INDC(NDS)-0833, 2021). A site's number counts its element's sites in the structure's order.", "Spin–orbit coupling is left out, which can move the gradients at and beside Gd. In our tests it moved some heavy elements' by next to nothing, and Bi's in Bi₂Se₃ by over half.", "The gradient at Gd is less sure than the known error says: in our tests on three metals, Gd's was 0.4 to 1.6 times the measured one.", "The gradients are those of the magnetic state, whose order, uneven filling of the orbitals or slight distortion can give a site a gradient or an asymmetry that the structure's symmetry forbids. Where it makes a site's atoms differ, the largest is given. An NQR line leaves out the hyperfine field of that order, which would split it.", "The remaining notes are on the crystal's structure and ground state.", "The gap in r²SCAN is typically 20 to 30% too narrow, by our tests.", "r²SCAN can choose the wrong magnetic order, or give one to a crystal that really has none."], "caution": "Some of these results are doubtful; see the notes after them.", "values": {"sites": {"Gd": {"Vzz_1e21_V_per_m2": 9.78, "asymmetry": 0.52, "isotope": "155Gd", "quadrupole_coupling_size_MHz": 300, "highest_NQR_line_MHz": 157}, "Mo": {"Vzz_1e21_V_per_m2": -11.8, "asymmetry": 0.0, "isotope": "95Mo", "quadrupole_coupling_size_MHz": 6.3, "highest_NQR_line_MHz": 1.89}, "O1": {"Vzz_1e21_V_per_m2": 0.95, "asymmetry": 0.62, "Vzz_axis": "at 88° to its shortest bond (to Gd)", "isotope": "17O", "quadrupole_coupling_size_MHz": 0.588, "highest_NQR_line_MHz": 0.166}, "O2": {"Vzz_1e21_V_per_m2": -3.37, "asymmetry": 0.88, "Vzz_axis": "at 86° to its shortest bond (to Mo)", "isotope": "17O", "quadrupole_coupling_size_MHz": 2.09, "highest_NQR_line_MHz": 0.563}}}, "structure": {"origin_choice": 2, "cell": {"a": 5.548, "c": 31.24}, "sites": [["Gd", "16d", 0, 0.25, 0.0373], ["Mo", "8a", 0, 0.25, 0.375], ["O", "16e", 0.2427, 0, 0.25], ["O", "32g", 0.1722, 0.0741, 0.8382]], "relaxed_in": "r²SCAN", "starting_structure": "a guess, made by putting other elements into another crystal's structure, and relaxing or resizing it with learned potentials"}, "ground_state": {"method": "r²SCAN", "program": "dft", "energy_above_hull_meV_per_atom": 9, "magnetic_order": "antiferromagnetic"}, "notes_on_the_results": {"notes": ["By Löwdin's projections, O1's p orbital along the axis of Vzz holds 1.65 electrons, and the two across it 1.65 each on average; O2's p orbital along the axis of Vzz holds 1.67 electrons, and the two across it 1.58 each on average. These counts move charge from anions to cations, so they compare only between sites with like neighbours, and to about 0.03 electron. In our tests an imbalance of under 0.2 electron followed the gradient poorly.", "Where the asymmetry is near 1, Vzz's sign and axis say little.", "The remaining notes are on the crystal's structure and ground state.", "The crystal lies 9 meV per atom above another structure of this formula, one from the Materials Project in space group C2/c."]}, "run_times": {"this_property": ["r²SCAN single point with electric field gradients (36 atoms, 100 k-points, spin-polarised): 1.8 min on 16 vCPUs (AMD EPYC).", "r²SCAN single point (36 atoms, 100 k-points, spin-polarised): 1.9 min on 16 vCPUs (AMD EPYC).", "Together these used 59 vCPU-minutes."]}}